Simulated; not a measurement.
{"formula": "C4H8Br4STe", "space_group": "P-1", "property": "refractive index and optical absorption", "method": {"name": "r²SCAN+rVV10 by independent particles, moved to HSE06's gap, without excitons, local fields, phonons or spin–orbit coupling", "program": "dft", "known_error": "In our tests on three crystals of molecules or rare-gas atoms the refractive index was 6 to 9% too high, partly because their relaxed cells are denser than the measured ones."}, "notes": ["If p, d or f levels of Te form a band edge, spin–orbit coupling mixes them, which can brighten a weak or forbidden transition, though not one that parity forbids, and can shrink the spread between polarisations.", "The onsets rest on HSE06's gap, which is too narrow in such crystals, and leave out excitons, which lower a real edge and so take back much of that error, or reverse it. In our two tests, that gap lay 0.3 and 0.4 eV above the measured edge of absorption.", "Coordinates of k are in the reciprocal axes of the conventional cell.", "The remaining notes are on the crystal's structure and ground state.", "In a crystal of molecules, the gap in r²SCAN+rVV10 was typically 35 to 45% narrower than by G₀W₀ in our tests.", "With spin–orbit coupling a gap in r²SCAN+rVV10 is usually too narrow, so it needn't be nearer the real one than the gap without."], "caution": "Some of these results are doubtful; see the notes after them.", "structure": {"cell": {"a": 8.493, "b": 8.588, "c": 8.747, "alpha": 71.33, "beta": 86.51, "gamma": 72.56}, "sites": [["C", "2i", 0.0009, 0.1205, 0.1592], ["C", "2i", 0.0129, 0.2485, 0.2419], ["C", "2i", 0.1826, 0.8527, 0.8653], ["C", "2i", 0.2596, 0.8563, 0.7029], ["H", "2i", -0.0107, 0.3786, 0.1571], ["H", "2i", 0.0612, -0.0109, 0.2359], ["H", "2i", 0.0644, 0.1433, 0.0455], ["H", "2i", 0.1299, 0.2138, 0.3076], ["H", "2i", 0.2059, 0.9525, 0.9048], ["H", "2i", 0.2388, 0.7287, 0.9561], ["H", "2i", 0.2379, 0.9872, 0.6205], ["H", "2i", 0.3914, 0.7901, 0.7099], ["Te", "2i", 0.3567, 0.4008, 0.6876], ["S", "2i", 0.1502, 0.7517, 0.6106], ["Br", "2i", 0.085, 0.325, 0.6935], ["Br", "2i", 0.3516, 0.4813, 0.3374], ["Br", "2i", 0.3515, 0.3654, 0.9902], ["Br", "2i", 0.453, 0.9138, 0.2735]], "relaxed_in": "r²SCAN+rVV10", "starting_structure": "a measured one from the Crystallography Open Database"}, "values": {"refractive_index_at_long_wavelengths": 2.2, "electronic_permittivity": 4.86, "refractive_index_at_589_nm": 2.44, "refractive_index_at_589_nm_by_polarisation": {"at 31° from a": 2.36, "at 25° from c": 2.44, "at 40° from b": 2.52}, "birefringence_at_long_wavelengths": 0.093, "birefringence_at_589_nm": 0.158, "abbe_number": null, "onset_of_direct_absorption_at_1_per_μm_eV": 2.71, "onset_above_band_gap_eV": 0.03, "onset_of_direct_absorption_at_10_per_μm_eV": 2.86, "direct_absorption_at_589_nm_per_μm": 0, "efficiency_of_an_ideal_solar_cell_0.5_μm_thick_by_direct_absorption_percent": 8.4}, "ground_state": {"method": "r²SCAN+rVV10", "program": "dft", "energy_above_hull_meV_per_atom": 19, "magnetic_order": "none"}, "notes_on_the_results": {"notes": ["Every transition is moved up by 0.48 eV, which makes the least direct gap 2.71 eV, as in HSE06. The band gap in HSE06 is 2.68 eV, and without phonons nothing is absorbed between the two.", "The transition across r²SCAN+rVV10's least direct gap, at a point near k = (0.52, 0.36, 0.52), is weak: its Kane energy 2|p|²/m is 0.92 eV, as a mean over polarisations. The first transition at that point whose mean Kane energy is 1 eV or more lies 0.27 eV higher.", "Some polarisation reaches 1 per μm at 2.71 eV, and at 2.84 eV all of them do, a spread of 0.13 eV. The first polarisation lies at 38° from b and the last at 38° from a, 88° apart.", "Up to 10 eV, the mean ε₂, smoothed by 0.1 eV, has peaks of 6.1 at 3.4 eV and 6.1 at 4.3 eV.", "The mean index rises by 0.3011 from 656 to 486 nm, for an Abbe number of 4.8, which doesn't count, since the crystal absorbs at or near those wavelengths.", "Sunlight (AM1.5G) offers 4.2 mA/cm² above the band gap of 2.68 eV, of which a film 500 nm thick on a mirror, with no reflection at its front, absorbs 3.8. With only the radiative loss of a perfect absorber with that gap, a film's efficiency would be 8.4%.", "Spin–orbit coupling, which is left out, narrows the least direct gap by 0.20 eV, and may move the onsets by as much."]}, "run_times": {"this_property": ["HSE06 single point with band energies (36 atoms, 18 k-points, bands at 9 k-points): 39 s on 32 vCPUs (Intel Xeon).", "r²SCAN+rVV10 single point with independent-particle optics (36 atoms, 36 k-points, 192 bands, k·p interpolation between the k-points): 1.7 min on 16 vCPUs (Intel Xeon).", "r²SCAN+rVV10 single point with independent-particle optics (36 atoms, 36 k-points, 1 k-point for the optics, 53 empty bands): 16 s on 16 vCPUs (AMD EPYC).", "Together these used 52 vCPU-minutes."]}}